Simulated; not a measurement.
{"material": "amorphous SiO₂/largely crystalline HfO₂ with an oxide layer of 75% Nb and 25% Zr", "family": "dipole layers between amorphous silica and largely crystalline hafnia", "design": {"dopant": "Nb", "codopant": "Zr", "share": 25}, "added_cations_1e14_per_cm2": {"Nb": 5.44, "Zr": 1.81}, "method": "Learned potentials made this structure. NEP89 quenched the two films, and PET-MAD relaxed them, and then, with every mass set to 25 u, melted the middle of the stack at 5000 K, held it at 3200 K for 4.5 ps, cooled it to 1400 K in 9 ps and then to 100 K, and relaxed it. r²SCAN at 500 eV (PAW, Γ point, dipole correction) then relaxed it for up to 12 steps, towards 0.12 eV/Å. Atoms tagged 0 stayed where the potentials put them, and those tagged 2 moved as one body. The undoped stacks' and crystalline oxides' values were calculated beforehand in the DFT code, with the same PAW files. A threshold shift is the vacuum step of a blank, which is the same stack with a layer of HfO₂, less this stack's.", "check_against_measurements": "This method missed its check: for six elements, differences between mean shifts were 0.32 V off, where 0.25 was allowed and predicting no change gives 0.44. That supports a large change's direction, and not its size. The other quantities are unchecked. No measured shift was compared for Nb. No measured shift was compared for Zr.", "limits": "There is no silicon channel, gate metal or fixed charge, and the layer was put at the interface by hand. The potentials have no explicit long-range electrostatics. PET-MAD's energies favour large dipoles more than r²SCAN's do, so it probably exaggerates differences between layers. The slab's free faces can set its gap. The melt's height is fixed by an assumed volume for each oxide, which the added thickness mostly repeats.", "note": "This is one small glass. Its step scatters from glass to glass by 0.6 to 1.2 V, depending on the layer, so only the mean of many is a prediction. A state's shares are as the DFT code divides it among the atoms, and another division would give other shares.", "zero_of_the_shifts": "The blank only adds HfO₂ to HfO₂, which should shift nothing, yet its vacuum step lies 0.26 ± 0.05 V from that of the stack with no layer, for an unknown cause. So the zero of these shifts is unsure by about that much, and those from the blank were mostly more negative than the measured ones. This layer's mean shift is negative from the blank and positive from the stack with no layer, so the calculation doesn't show which way it moves a threshold.", "threshold_shift_of_all_cells_V": {"mean": -0.156, "standard_error": 0.06, "cells": 126, "mean_from_the_stack_with_no_layer": 0.112}, "r2SCAN": {"vacuum_step_hafnia_less_silica_eV": -1.794, "slab_gap_eV": 3.162, "highest_filled_state_shares": {"O": 0.96, "Si": 0.0, "Hf": 0.04, "Zr": 0.0, "Nb": 0.0}, "lowest_empty_state_shares": {"O": 0.3, "Si": 0.0, "Hf": 0.03, "Zr": 0.0, "Nb": 0.66}, "threshold_shift_V": 0.154, "largest_force_left_eV_per_angstrom": 0.082, "dopants": {"Nb": {"effective_coordination_number": 4.58, "oxygen_bond_angstrom": 1.919, "share_of_its_oxygens_on_Si": 0.22, "share_of_its_oxygens_on_Hf": 0.48}, "Zr": {"effective_coordination_number": 4.86, "oxygen_bond_angstrom": 2.034, "share_of_its_oxygens_on_Si": 0.5, "share_of_its_oxygens_on_Hf": 0.4}}, "Si_O_Si_bridges": 43, "oxygens_on_one_Si": 10, "O_O_bonds": 0}, "HSE06_on_that_structure": {"vacuum_step_hafnia_less_silica_eV": -1.906, "slab_gap_eV": 4.277}, "structure_from_the_learned_potentials": {"cell_angstrom": [10.5, 10.5, 30.0], "elements": "O O Si O Si O Si O O O O Si O Si O O Si O O O O O O Si O O O O Si O O O Si Si Si O O Si O O Si O Si O O Si Si O O Si O Si Si O Si Si O O O O O O O O O O O Si O O Si Si O O Hf Hf O O O Hf Hf O O O O Hf Hf O Hf O Hf Hf O O O O O O O Hf Hf O O O O O O O O O Hf Hf O O O Hf Hf O O Hf O Hf O O O O Hf O Hf Hf O Hf Hf O O O O O Hf O Hf O O O Zr Zr O O O O O O Nb Nb O O Nb O O Nb O O O Nb O O O Nb O O O", "tags": "000011001110110101010000001100001000010110110011101011110100011001001010111221221112122122212111212211112111122112121222212221112221122212121221111111111111111111111111111", "positions_angstrom": [[2.664, 7.051, 7.654], [5.564, 3.476, 8.125], [6.219, 0.589, 7.155], [2.446, 10.055, 9.065], [4.292, 4.37, 11.827], [7.474, 2.349, 10.795], [6.163, 3.412, 6.624], [1.375, 8.033, 5.621], [9.421, 9.359, 12.542], [6.626, 6.68, 10.176], [8.09, 3.613, 20.553], [8.824, 4.387, 7.442], [5.028, 5.783, 11.995], [3.783, 2.262, 13.655], [7.292, 1.156, 8.267], [0.593, 5.468, 10.54], [5.41, 6.345, 6.131], [4.045, 7.139, 9.985], [6.736, 7.254, 5.822], [0.2, 10.337, 10.304], [0.376, 8.959, 7.872], [8.032, 5.595, 8.122], [9.531, 3.603, 8.683], [0.558, 3.048, 8.705], [3.46, 4.846, 8.703], [6.916, 9.828, 6.42], [4.68, 3.485, 13.113], [5.657, 0.505, 10.397], [0.179, 8.973, 6.274], [4.008, 6.889, 5.437], [3.392, 2.081, 8.725], [5.607, 4.732, 5.807], [1.196, 4.206, 11.309], [7.649, 8.38, 6.612], [3.836, 6.4, 8.581], [9.908, 4.815, 6.302], [5.872, 1.86, 6.158], [9.47, 10.439, 11.334], [5.21, 6.528, 7.73], [1.106, 7.984, 10.244], [0.917, 3.545, 14.118], [7.77, 8.082, 8.223], [5.306, 7.054, 11.029], [9.141, 7.075, 10.163], [9.162, 8.438, 5.975], [3.307, 0.58, 8.103], [7.886, 6.817, 9.193], [10.391, 7.026, 12.533], [0.347, 3.877, 12.65], [0.934, 4.253, 6.196], [2.688, 4.566, 11.787], [4.21, 3.451, 8.989], [7.118, 1.006, 9.896], [4.442, 1.877, 15.085], [1.021, 9.328, 9.33], [7.951, 1.994, 12.331], [0.987, 2.714, 5.575], [4.692, 3.512, 10.527], [1.383, 4.032, 7.726], [1.86, 5.415, 5.563], [4.829, 0.07, 7.851], [1.131, 3.005, 10.214], [9.447, 1.365, 12.115], [2.594, 0.757, 6.648], [7.766, 3.491, 6.643], [2.286, 2.743, 13.952], [0.278, 0.039, 5.767], [2.464, 6.873, 6.034], [8.143, 10.334, 10.402], [0.528, 1.597, 7.956], [0.058, 6.937, 10.912], [1.073, 1.298, 6.426], [5.656, 5.19, 18.863], [3.601, 4.821, 17.59], [6.836, 5.233, 20.484], [2.496, 8.679, 24.142], [1.025, 8.682, 22.749], [2.462, 7.076, 17.013], [8.996, 8.69, 22.542], [2.498, 1.677, 24.142], [6.777, 8.448, 20.569], [3.314, 9.479, 17.6], [8.632, 1.454, 19.449], [1.35, 10.43, 24.563], [0.379, 3.392, 20.937], [2.497, 5.175, 24.14], [10.413, 3.428, 23.027], [5.856, 1.806, 19.063], [7.75, 5.18, 24.126], [3.795, 6.928, 24.512], [5.16, 6.929, 23.036], [1.793, 1.65, 20.641], [3.793, 10.428, 24.517], [0.72, 1.756, 18.843], [5.387, 8.46, 19.102], [0.357, 0.158, 20.907], [8.996, 1.679, 22.544], [7.585, 1.456, 15.792], [1.028, 5.178, 22.744], [5.157, 10.429, 23.039], [1.804, 5.198, 20.588], [0.348, 8.542, 15.135], [2.92, 3.391, 20.103], [6.064, 10.422, 20.815], [3.742, 8.683, 22.556], [7.734, 8.702, 14.686], [3.046, 6.417, 19.747], [5.562, 3.467, 20.896], [8.673, 5.239, 18.649], [6.272, 8.68, 22.743], [5.161, 3.428, 23.036], [9.654, 3.418, 19.229], [0.29, 6.623, 20.817], [6.274, 1.677, 22.75], [8.524, 8.991, 19.494], [10.415, 6.929, 23.025], [1.431, 8.898, 16.937], [9.047, 6.932, 24.494], [6.604, 10.427, 24.561], [7.749, 8.68, 24.128], [9.0, 5.181, 22.541], [4.238, 6.764, 18.178], [1.35, 3.429, 24.563], [9.045, 10.432, 24.505], [3.746, 1.676, 22.556], [5.403, 8.392, 11.893], [9.923, 10.396, 19.175], [8.045, 6.839, 20.516], [7.751, 1.678, 24.132], [10.412, 10.432, 23.029], [3.794, 3.425, 24.512], [4.744, 10.455, 19.017], [7.032, 1.867, 20.643], [6.274, 5.18, 22.742], [6.605, 3.433, 24.557], [1.352, 6.926, 24.558], [5.616, 6.842, 21.035], [9.044, 3.431, 24.498], [9.665, 7.113, 19.273], [3.746, 5.175, 22.556], [4.496, 3.416, 18.884], [1.028, 1.68, 22.747], [6.606, 6.931, 24.556], [3.209, 0.429, 20.122], [1.631, 5.19, 16.974], [5.37, 10.357, 12.239], [7.549, 4.407, 16.17], [5.242, 7.344, 16.373], [1.91, 3.041, 16.83], [4.917, 9.673, 14.775], [10.319, 6.524, 17.218], [5.77, 10.212, 17.09], [9.542, 8.058, 13.951], [0.67, 1.767, 16.713], [1.01, 4.83, 15.084], [10.419, 2.422, 14.888], [6.227, 8.788, 15.852], [8.942, 6.404, 14.826], [10.413, 10.479, 17.177], [8.537, 6.024, 16.628], [7.684, 7.513, 17.163], [9.621, 2.942, 17.164], [0.818, 4.766, 18.841], [4.002, 0.445, 16.195], [8.065, 3.14, 13.476], [3.959, 1.593, 17.698], [3.79, 0.965, 12.709], [8.388, 2.895, 15.368], [0.53, 8.608, 18.718], [6.921, 0.858, 12.896], [2.065, 0.361, 15.916]]}, "structure_after_r2SCAN": {"cell_angstrom": [10.5, 10.5, 30.0], "elements": "O O Si O Si O Si O O O O Si O Si O O Si O O O O O O Si O O O O Si O O O Si Si Si O O Si O O Si O Si O O Si Si O O Si O Si Si O Si Si O O O O O O O O O O O Si O O Si Si O O Hf Hf O O O Hf Hf O O O O Hf Hf O Hf O Hf Hf O O O O O O O Hf Hf O O O O O O O O O Hf Hf O O O Hf Hf O O Hf O Hf O O O O Hf O Hf Hf O Hf Hf O O O O O Hf O Hf O O O Zr Zr O O O O O O Nb Nb O O Nb O O Nb O O O Nb O O O Nb O O O", "tags": "000011001110110101010000001100001000010110110011101011110100011001001010111221221112122122212111212211112111122112121222212221112221122212121221111111111111111111111111111", "positions_angstrom": [[2.664, 7.051, 7.654], [5.564, 3.476, 8.125], [6.219, 0.589, 7.155], [2.446, 10.055, 9.065], [4.288, 4.321, 11.828], [7.503, 2.296, 10.79], [6.163, 3.412, 6.624], [1.375, 8.033, 5.621], [9.488, 9.27, 12.514], [6.661, 6.625, 10.181], [8.263, 3.348, 20.426], [8.824, 4.387, 7.442], [5.05, 5.718, 12.002], [3.793, 2.136, 13.579], [7.292, 1.156, 8.267], [0.627, 5.409, 10.456], [5.41, 6.345, 6.131], [4.071, 7.11, 9.999], [6.736, 7.254, 5.822], [0.225, 10.29, 10.304], [0.376, 8.959, 7.872], [8.032, 5.595, 8.122], [9.531, 3.603, 8.683], [0.558, 3.048, 8.705], [3.46, 4.846, 8.703], [6.916, 9.828, 6.42], [4.659, 3.404, 13.096], [5.69, 0.438, 10.374], [0.179, 8.973, 6.274], [4.008, 6.889, 5.437], [3.392, 2.081, 8.725], [5.607, 4.732, 5.807], [1.208, 4.166, 11.277], [7.649, 8.38, 6.612], [3.836, 6.4, 8.581], [9.908, 4.815, 6.302], [5.872, 1.86, 6.158], [9.495, 10.371, 11.327], [5.21, 6.528, 7.73], [1.16, 7.94, 10.194], [0.918, 3.375, 14.03], [7.77, 8.082, 8.223], [5.337, 6.982, 11.029], [9.178, 7.063, 10.129], [9.162, 8.438, 5.975], [3.307, 0.58, 8.103], [7.901, 6.811, 9.184], [10.493, 6.921, 12.453], [0.336, 3.814, 12.597], [0.934, 4.253, 6.196], [2.687, 4.548, 11.783], [4.21, 3.451, 8.989], [7.145, 0.958, 9.887], [4.437, 1.742, 15.013], [1.041, 9.306, 9.314], [7.979, 1.926, 12.319], [0.987, 2.714, 5.575], [4.697, 3.482, 10.524], [1.383, 4.032, 7.726], [1.86, 5.415, 5.563], [4.829, 0.07, 7.851], [1.15, 2.953, 10.202], [9.469, 1.29, 12.112], [2.594, 0.757, 6.648], [7.766, 3.491, 6.643], [2.272, 2.562, 13.811], [0.278, 0.039, 5.767], [2.464, 6.873, 6.034], [8.169, 10.282, 10.391], [0.528, 1.597, 7.956], [0.112, 6.881, 10.825], [1.073, 1.298, 6.426], [5.84, 4.926, 18.717], [3.766, 4.556, 17.448], [7.022, 4.974, 20.34], [2.71, 8.404, 24.006], [1.239, 8.407, 22.612], [2.644, 6.844, 16.906], [9.21, 8.415, 22.405], [2.712, 1.402, 24.005], [6.936, 8.183, 20.42], [3.431, 9.31, 17.463], [8.81, 1.192, 19.346], [1.564, 10.155, 24.426], [0.564, 3.124, 20.808], [2.711, 4.9, 24.003], [10.627, 3.153, 22.89], [6.045, 1.543, 18.926], [7.964, 4.906, 23.99], [4.009, 6.653, 24.375], [5.374, 6.654, 22.9], [1.96, 1.386, 20.494], [4.008, 10.153, 24.381], [0.892, 1.493, 18.7], [5.539, 8.202, 18.956], [0.543, -0.115, 20.774], [9.21, 1.404, 22.408], [7.588, 1.288, 15.712], [1.242, 4.903, 22.607], [5.372, 10.154, 22.902], [2.001, 4.923, 20.466], [0.499, 8.334, 15.024], [3.093, 3.128, 19.969], [6.233, 10.156, 20.681], [3.956, 8.408, 22.42], [7.832, 8.529, 14.588], [3.218, 6.137, 19.599], [5.741, 3.208, 20.757], [8.861, 5.01, 18.556], [6.486, 8.406, 22.606], [5.375, 3.153, 22.899], [9.821, 3.174, 19.107], [0.487, 6.357, 20.697], [6.488, 1.402, 22.613], [8.697, 8.743, 19.386], [10.629, 6.655, 22.888], [1.58, 8.65, 16.819], [9.261, 6.658, 24.358], [6.818, 10.152, 24.424], [7.963, 8.406, 23.991], [9.214, 4.906, 22.405], [4.434, 6.469, 18.04], [1.564, 3.154, 24.426], [9.259, 10.157, 24.368], [3.96, 1.401, 22.419], [5.478, 8.298, 11.915], [10.09, 10.141, 19.046], [8.222, 6.589, 20.406], [7.966, 1.403, 23.996], [10.626, 10.157, 22.893], [4.008, 3.15, 24.375], [4.908, 10.21, 18.885], [7.205, 1.604, 20.506], [6.488, 4.906, 22.605], [6.819, 3.158, 24.421], [1.566, 6.652, 24.421], [5.793, 6.569, 20.888], [9.259, 3.156, 24.361], [9.854, 6.877, 19.18], [3.96, 4.9, 22.419], [4.664, 3.15, 18.742], [1.242, 1.406, 22.61], [6.82, 6.656, 24.419], [3.376, 0.168, 19.992], [1.784, 4.974, 16.873], [5.424, 10.264, 12.204], [7.668, 4.237, 16.15], [5.363, 7.115, 16.215], [2.027, 2.808, 16.688], [5.011, 9.515, 14.671], [10.485, 6.323, 17.128], [5.896, 9.982, 16.965], [9.654, 7.911, 13.865], [0.808, 1.522, 16.574], [1.034, 4.628, 15.037], [10.463, 2.221, 14.796], [6.336, 8.574, 15.73], [9.061, 6.245, 14.731], [10.555, 10.231, 17.05], [8.691, 5.84, 16.522], [7.808, 7.308, 17.058], [9.725, 2.669, 17.079], [0.997, 4.505, 18.719], [4.12, 0.239, 16.065], [8.105, 3.06, 13.472], [4.117, 1.378, 17.597], [3.823, 0.845, 12.632], [8.452, 2.707, 15.34], [0.715, 8.371, 18.614], [6.951, 0.787, 12.877], [2.182, 0.149, 15.773]]}, "run_times": ["melt and quench of 2 cells with the learned potential PET-MAD, 64 runs (171 atoms): 4,089 to 6,558 s each on 4 vCPUs (AMD EPYC).", "r²SCAN relaxation, 128 runs (171 atoms): 105 to 1,025 s each on 16 vCPUs (AMD EPYC, Intel Xeon).", "HSE06 single point, 4 runs (171 atoms): 503 to 756 s each on 16 vCPUs (AMD EPYC)."]}